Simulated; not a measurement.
{"formula": "Ba2BiSbO6", "space_group": "R-3", "property": "point defect", "of": {"defect": "Pb on Bi's site"}, "method": {"name": "r²SCAN supercell at one k-point, searched from several starting structures in PBEsol, relaxed in VASP, given its energies by single points in our DFT code, corrected for its size, and set against HSE06's band edges", "program": "VASP 6.6.1 for the supercells' structures, with our DFT code for their energies, our DFT code for the band edges and the permittivity, and pydefect 0.10.1 for the correction", "known_error": "Twenty-four acceptors' levels were 0.26 eV from measured ones on average, and mostly too deep; formation energies were 0.5 eV off for Schottky and Frenkel pairs, nearly all in halides, and a like calculation of neutral oxygen vacancies was 0.8 eV off. All those tests but the oxygen vacancies' had VASP's energies for the supercells, and not our DFT code's. The cells weren't relaxed again in our DFT code, which would usually change the energies only slightly. A capture's relaxation and emission peak are more sensitive to that."}, "notes": ["Charges from +1 to −1 were calculated, in a supercell of 60 atoms whose images lie 10.4 Å apart. There, at one mean-value k-point, away from Γ, VASP relaxed eight defect structures with PBEsol, and then, with r²SCAN, the best at each charge that the defect held. A relaxation stops, often at its first step in the second functional, once it is predicted to gain under 4 meV more in the first or 8 meV in the second, and that gain is counted. One that runs out of steps may have up to 50 meV left. The size correction (after Kumagai and Oba) uses a static permittivity of 29 to 35 by axis.", "Spin–orbit coupling is left out, and could move a level in the 6p shell of Pb by half an eV or more, though hardly one in its 6s shell.", "Only the nearest neighbours are listed, so longer bonds may be left out. In such a compound of Bi, HSE06's gap may be too wide as well as too narrow, and the levels' depths err with it. The edges' error also passes into the formation energies of charged states, and of those with a shallow or localised carrier.", "The remaining notes are on the crystal's structure and ground state.", "With spin–orbit coupling a gap in r²SCAN is usually too narrow, so it needn't be nearer the real one than the gap without."], "values": {"host_band_gap_eV": 2.87, "stable_charges": [1, -1], "transition_levels": [{"charges": "+1/-1", "above_valence_band_eV": 0.98, "below_conduction_band_eV": 1.88}], "formation_energy_with_fermi_level_at_valence_band_top_eV": {"+1": -0.96, "0": 0.13, "-1": 1.0}, "formation_energy_with_fermi_level_in_mid_gap_eV": -0.43, "growth_for_these_energies": {"favours_the_defect": "most", "chemical_potentials_from_elements_at_0_K_eV": {"Pb": -1.4, "Bi": -2.08}, "in_equilibrium_with": ["O₂ gas at 1000 K and 1 bar", "solid Ba₄Sb₂O₉ (structure by analogy)", "solid PbO from the Materials Project"]}, "capture_of_a_carrier": {"charge_before": 0, "captures": "electron", "zero_phonon_line_eV": 2.0, "relaxation_energy_eV": 0.65, "mean_phonon_energy_meV": 68, "huang_rhys_factor": 9.6, "classical_barrier_to_nonradiative_capture_eV": 0.69, "emission_peak_if_radiative_eV": 1.34, "emission_width_at_300_K_eV": 0.53}}, "structure": {"cell": {"a": 6.08, "c": 14.73}, "sites": [["Ba", "6c", 0, 0, 0.251], ["Bi", "3a", 0, 0, 0], ["Sb", "3b", 0, 0, 0.5], ["O", "18f", 0.027, 0.4679, 0.2448]], "relaxed_in": "r²SCAN", "starting_structure": "a measured one from the Crystallography Open Database"}, "ground_state": {"method": "r²SCAN", "program": "our DFT code", "energy_above_hull_meV_per_atom": 0, "magnetic_order": "none"}, "notes_on_the_results": {"notes": ["Aligned by the mean electrostatic potential, HSE06's valence-band top lies 0.41 eV below r²SCAN's, and its conduction-band bottom 0.14 eV above r²SCAN's, whose gap is 2.31 eV with the supercell's settings. These values leave out spin–orbit coupling, which narrows the ground state's gap by 0.27 eV. Unless it is said below, a deep level stays put while those edges move, so its depth changes by that edge's shift.", "The formation energies and levels are from single points in our DFT code with r²SCAN, at the same k-point, on the structures that VASP relaxed: the perfect cell's and the defect's at charges of +1, 0 and −1. The elements' energies are our DFT code's too, as the chemical potentials are. The structures, the spins, the orbitals that decide which states count and the relaxation that follows a capture are VASP's. So are r²SCAN's own gap and band edges above.", "The level (+1/−1) takes more than one electron at once (negative U), and there the charge 0 lies 0.11 eV higher.", "At a charge of −1, it has 6 O at 2.39 Å, where Bi had 6 O at 2.32 Å. At a charge of +1, it has 6 O at 2.22 Å, where Bi had 6 O at 2.32 Å.", "At a charge of 0 the defect can capture an electron from the conduction-band bottom, which frees 2.00 eV. The atoms then move, by 1.7 amu^½ Å in mass-weighted distance, and give 0.65 eV to phonons, so the emission peaks at 1.34 eV. Of that relaxation, 0.31 eV is the correction for the cell's size, mostly for the ions' polarisation beyond it. The motion and its forces are only those within the cell. By the forces that set off that motion, the phonons' mean energy is 68 meV, and so the Huang–Rhys factor is 9.6. That makes the band 0.50 eV wide at half its height in the cold, and 0.53 eV at 300 K. The two states' parabolas cross 0.69 eV up, which is the classical barrier to capture without light. Any error in HSE06's gap passes into these energies. This capture is at the level (0/−1), 0.87 eV above the valence-band top and 2.00 eV below the conduction-band bottom. That isn't among the levels above, since the state at a charge of 0 misses being stable by 0.11 eV where it comes nearest. In that state, with one unpaired electron, it has 6 O at 2.32 Å, where Bi had 6 O at 2.32 Å. Stiff modes rule the phonons' mean energy, so the Huang–Rhys factor is a lower bound. In our tests in GaN, this method's emission peaks were 0.15 to 0.9 eV too low.", "O₂ is taken as no richer than at 1000 K and 1 bar, and all else is at 0 K. With the Fermi level less than 0.96 eV above the valence-band top, or less than 1.86 eV below the conduction-band bottom, its energy is below zero, so it would form until it had pushed the Fermi level back.", "The remaining notes are on the crystal's structure and ground state.", "Without spin–orbit coupling, a wide gap in r²SCAN of an oxide of Bi is typically within about 10% of the measured edge of absorption."]}, "run_times": {"this_property": ["Our DFT code, r²SCAN single point (10 atoms, 4×4×4 k-mesh): 6 s on 4 vCPUs (AMD EPYC).", "Our DFT code, HSE06 single point with band energies (10 atoms, 4×4×4 k-mesh, bands at 2 k-points): 34 s on 16 vCPUs (AMD EPYC).", "Our DFT code, r²SCAN single point with band energies (10 atoms, 5×5×5 k-mesh, bands at 4 k-points): 9 s on 4 vCPUs (AMD EPYC).", "Our DFT code, r²SCAN DFPT Γ-point phonons, permittivity and Born charges with their ground state (10 atoms, 4×4×4 k-mesh, further k-points of its own for the field's response): 26 s on 16 vCPUs (AMD EPYC).", "pydefect, finite-size charge corrections, 10 runs: 2 to 3 s each on 4 vCPUs (AMD EPYC), summing to 21 s.", "Our DFT code, r²SCAN single point, 4 runs (60 atoms, 1 k-point): from 12 s to 65 s (spin-polarised) on 4 vCPUs (Intel Xeon), summing to 2.5 min.", "Its runs, timed or not, include those on the perfect crystal, and any on an element, but not those behind its hull of competing phases."]}}